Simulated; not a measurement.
{"step": "CH3NH2* → CH3* + NH2*", "face": "Cu(111)", "about": "Part of a network of reactions for the thermal atomic layer deposition of Cu on itself. The slab was cut from the crystal at rev-vdW-DF2's lattice (a = 3.608 Å), and is 6.2 Å thick, with its lowest 50% of atoms held. In rev-vdW-DF2's tests of this slab with Cl, CO and an adatom, a finer k-mesh than the energies' moved an energy of adsorption by up to 0.02 eV (1.4%), a wider cell (where the site was the same) by 0.03 eV (2.2%), and more held layers by 0.04 eV (3.0%), where the percentages are of those energies' mean size.", "method": "Plane-wave PAW DFT in our DFT code. rev-vdW-DF2 made the structures and vibrations, from starts that learned potentials proposed, and r²SCAN+rVV10, optB88-vdW and RPBE are single points on those structures. optB88-vdW is close kin to rev-vdW-DF2, so their agreement shows little, and RPBE has no dispersion, so it binds large fragments too weakly. A star marks what is adsorbed. Each fragment is alone in its cell on a clean face, where a film that grows is crowded and rough. Energies are electronic, with no zero-point energy unless they say so. The slab is Cu64, with its lowest 32 atoms held, in a cell of 0.90 nm² by 22.5 Å, with a dipole correction. Its k-mesh is 2×2 shifted for structures and 4×4 shifted for energies, which are extrapolated from a Gaussian smearing of 0.2 eV. Each energy had a search for lower electronic states. rev-vdW-DF2's also tested for a magnet, and the other methods have spin only where it found one. Wavenumbers are with the slab held still, so by the reduced mass the stretch of a bond to one of its atoms is too low, by up to about half where that atom is much the lighter. Reactants and products are each at their lowest found, and apart, from runs that aren't among those timed here. Free molecules and solids were relaxed in rev-vdW-DF2 too, in cells and meshes of their own, and each method has one cutoff for them and the slab. Atoms count as bonded within 1.22 times the sum of their covalent radii plus 0.1 Å, and hollows of different stacking aren't told apart.", "search": "The learned potential PET-MAD began 18 scans and 40 guesses with the bonds half made, and refined the lowest, which it also tried at 24 other places. Another learned potential climbed from 32 copies of the lowest tops. DFT tried 2 of the lowest paths, and a lower one may exist. Moves between sites and conformers are taken to be faster than the step. One calculator jumped between all these structures, which is the likely cause of any warning on its trajectory's energy.", "known_errors": ["Against 15 barriers of small molecules on Ru, Rh, Ir and NiAl, derived from measurements (three are those of functionals that match molecular beams, one of them RPBE), the mean absolute error was 0.41 eV (46% of the mean size) in rev-vdW-DF2, 0.50 (55%) in r²SCAN+rVV10, 0.35 (39%) in optB88-vdW and 0.16 (18%) in RPBE. On average rev-vdW-DF2 put the 7 from the gas 0.56 eV (77%) too low, the 5 splittings on the surface 0.29 eV (31%) too low and the 3 recombinations 0.28 eV (22%) too high. In rev-vdW-DF2, 29 differences between them of over 0.2 eV (0.87 on average) were 58% off, and 86% had the right sign. So rev-vdW-DF2 missed our pass mark (0.2 eV and 25%, with differences under 50% off and 85% right in sign). RPBE met it. Trends between faces are barely tested. No measured case had a halogen, a precursor or a large ligand, or was on Mo or a silicide.", "A random 162 steps were searched again on PET-MAD alone, about three times as hard and from another seed. In rev-vdW-DF2 its top was over 0.1 eV lower (about 14% of a typical barrier) in 24, and that much higher in 11. Only 10 of the lower ones were converged saddles that lead to the products, and those were at most 0.5 eV lower.", "As a test of the program alone, VASP made r²SCAN+rVV10 single points on the same structures for 1099 steps of smaller fragments without spin. Its barriers differed from our DFT code's by a mean 0.004 eV (0.6% of their mean size), and by at most 0.03."], "outcome": "The top is a saddle that was converged on DFT's forces, with a negative curvature along its mode. DFT relaxations from its two sides gave the structures before and after it. Those could stop at 0.05 eV/Å, so either may be a shelf and no true minimum.", "top_above_the_reactants_eV": {"rev-vdW-DF2": 2.25, "r²SCAN+rVV10": 2.3, "optB88-vdW": 2.25, "RPBE": 2.38, "range": "0.13 eV, 6% of their mean size (0.05 eV without RPBE)"}, "top_above_the_free_molecule_eV": {"rev-vdW-DF2": 1.42, "r²SCAN+rVV10": 1.3, "optB88-vdW": 1.38, "RPBE": 2.18, "range": "0.88 eV, 56% of their mean size (0.12 eV without RPBE)", "signs": "agree"}, "reaction_energy_eV": {"rev-vdW-DF2": 0.69, "r²SCAN+rVV10": 0.4, "optB88-vdW": 0.74, "RPBE": 0.94, "range": "0.54 eV, 78% of their mean size (0.34 eV without RPBE)", "signs": "agree"}, "rates": {"about": "By transition-state theory, at kT/h over the highest in free energy of the top and the two sides, with no tunnelling, diffusion or count of equivalent paths. Where two fragments meet, a constant is per site, and is to be multiplied by both coverages. The adsorbate's atoms vibrate harmonically on a rigid slab, with imaginary modes and those under 50 cm⁻¹ raised to that, which understates the entropy of what is loosely bound.", "°C": [200, 300, 400], "forward": {"rev-vdW-DF2_zero_point_change_to_the_top_eV": -0.16, "rev-vdW-DF2_prefactor_over_the_top_at_300_°C_per_s": "9.3e+12", "log10_rate_constant_per_s": {"rev-vdW-DF2": [-9.4, -5.4, -2.5], "r²SCAN+rVV10": [-9.9, -5.8, -2.9], "optB88-vdW": [-9.3, -5.3, -2.5], "RPBE": [-10.8, -6.5, -3.5], "range": [1.5, 1.2, 1.0], "range_without_RPBE": [0.6, 0.5, 0.4]}}, "backward": {"rev-vdW-DF2_zero_point_change_to_the_top_eV": 0.01, "rev-vdW-DF2_prefactor_over_the_top_at_300_°C_per_s": "3.8e+13", "log10_rate_constant_per_s": {"rev-vdW-DF2": [-3.2, -0.3, 1.8], "r²SCAN+rVV10": [-6.9, -3.3, -0.7], "optB88-vdW": [-2.6, 0.3, 2.3], "RPBE": [-2.0, 0.8, 2.7], "range": [4.9, 4.1, 3.4], "range_without_RPBE": [4.3, 3.6, 3.0]}}, "from_the_gas": {"about": "Of an ideal gas that is trapped at every collision, and then either leaves or takes this step, on 15 sites a nm².", "collisions_per_site_and_s_at_10_Pa": [14000.0, 13000.0, 12000.0], "log10_chance_per_collision": {"rev-vdW-DF2": [-17.7, -15.0, -13.1], "r²SCAN+rVV10": [-16.4, -13.9, -12.2], "optB88-vdW": [-17.3, -14.7, -12.8], "RPBE": [-25.8, -21.7, -18.8], "range": [9.4, 7.8, 6.6], "range_without_RPBE": [1.3, 1.1, 0.9]}}}, "in_rev-vdW-DF2": {"apart": {"CH3NH2*": "N to 1 Cu", "CH3*": "C to 3 Cu", "NH2*": "N to 2 Cu"}, "along_the_path": {"before": {"eV_against_the_top_on_the_structures_mesh": -2.3, "parting_C1–N5_Å": 1.48, "bonded": "N to 1 Cu"}, "top": {"eV_against_the_top_on_the_structures_mesh": 0.0, "parting_C1–N5_Å": 2.14, "bonded": "C to 1 Cu; N to 2 Cu"}, "after": {"eV_against_the_top_on_the_structures_mesh": -1.55, "parting_C1–N5_Å": 4.07, "bonded": "C to 3 Cu; N to 2 Cu"}}, "at_the_top": {"bonds_to_the_slab_Å": {"C1–Cu(s)": [2.3], "N5–Cu(s)": [2.04, 2.04]}, "own_bonds_Å": {"C1–H2": 1.09, "C1–H3": 1.1, "C1–H4": 1.09, "N5–H6": 1.03, "N5–H7": 1.03}, "bader_charge_e": -0.18, "bader_charges_e": {"C1": -0.09, "H2": 0.04, "H3": 0.06, "H4": 0.04, "N5": -0.96, "H6": 0.37, "H7": 0.37}, "work_function_eV": {"clean": 5.02, "with_it": 4.04}, "d_band_centre_of_the_bonded_atoms_when_clean_eV": -2.44, "largest_move_of_a_slab_atom_Å": 0.38, "wavenumbers_cm-1": "505i 59i 91 122 163 215 355 531 608 751 815 842 1064 1363 1367 1484 2932 3071 3140 3318 3426", "structure_Å": "C1 0.00 0.00 2.63; H2 -0.91 -0.32 3.15; H3 0.54 -0.83 2.16; H4 0.66 0.64 3.21; N5 -0.97 1.70 1.78; H6 -1.81 1.50 2.32; H7 -0.37 2.33 2.33; Cu(s) -0.23 0.42 0.38; Cu(s) -1.50 2.65 0.05"}}, "notes": ["No barrier was sought between the gas and its adsorbed state."], "run_times": ["a search for a fragment's poses with the learned potential PET-MAD (71 atoms): 145 s on 16 vCPUs (AMD EPYC).", "a search for a step's saddles with the learned potential PET-MAD (71 atoms): 1,656 s on 16 vCPUs (AMD EPYC).", "rev-vdW-DF2 search for a saddle and its ends in our DFT code, with the learned potential PET-MAD choosing the steps, 2 runs (71 atoms): 421 to 560 s each on 16 vCPUs (AMD EPYC).", "rev-vdW-DF2 relaxation of a slab in our DFT code (64 atoms): 33 s on 16 vCPUs (AMD EPYC).", "rev-vdW-DF2 single point on a slab in our DFT code, with a search for lower electronic states, 3 runs (64 to 71 atoms): 61 to 511 s each on 16 vCPUs (AMD EPYC, Intel Xeon).", "r²SCAN+rVV10 single point on a slab in our DFT code, with a search for lower electronic states, 2 runs (64 to 71 atoms): 156 to 164 s each on 16 vCPUs (AMD EPYC).", "optB88-vdW single point on a slab in our DFT code, with a search for lower electronic states, 2 runs (64 to 71 atoms): 51 to 71 s each on 16 vCPUs (AMD EPYC).", "RPBE single point on a slab in our DFT code, with a search for lower electronic states, 2 runs (64 to 71 atoms): 42 to 64 s each on 16 vCPUs (AMD EPYC).", "searches for saddles and their ends with a learned potential, and not DFT (71 atoms): 16 s on one shared H100.", "rev-vdW-DF2 force constants of an adsorbate by finite differences in our DFT code, 2 runs (71 atoms): 315 to 328 s each on 16 vCPUs (AMD EPYC, Intel Xeon)."]}